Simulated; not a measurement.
{"formula": "MgCu4Al8", "space_group": "I4/mmm", "property": "plasma frequency and Fermi velocity", "method": {"name": "r²SCAN", "program": "The DFT code and BoltzTraP2 26.3.1", "known_error": "In our tests on 28 metals, its plasma frequencies missed the measured ones by 13% in the median and were mostly too high, most of all in the magnets Fe and FeSn, at 1.7 and 2.6 times the measured."}, "notes": ["BoltzTraP2 interpolated the bands from 1765 irreducible k-points. The sums over the Fermi surface are at 300 K, without spin–orbit coupling. The plasma frequency is Drude's, unscreened. All electrons are taken to have one mean free path λ, which isn't calculated. Correlations that make electrons heavier are left out."], "values": {"plasma_frequency_eV": 5.08, "rms_fermi_velocity_1e5_m_per_s": 7.8, "resistivity_times_mean_free_path_1e-16_ohm_m2": 16.3, "lowest_plasma_frequency_eV": 5.07, "highest_plasma_frequency_eV": 5.1, "resistivity_times_mean_free_path_along_best_axis_1e-16_ohm_m2": 16.3, "resistivity_times_mean_free_path_along_worst_axis_1e-16_ohm_m2": 16.3}, "structure": {"cell": {"a": 8.721, "c": 5.041}, "sites": [["Mg", "2a", 0, 0, 0], ["Cu", "8f", 0.25, 0.25, 0.25], ["Al", "8i", 0.3469, 0, 0], ["Al", "8j", 0.2819, 0.5, 0]], "relaxed_in": "r²SCAN", "starting_structure": "a calculated one from the Alexandria database"}, "ground_state": {"method": "r²SCAN", "program": "dft", "energy_above_hull_meV_per_atom": 51, "magnetic_order": "none"}, "notes_on_the_results": {"notes": ["The plasma frequency is 5.07 eV in the ab plane and 5.10 along c, with a root mean square of 5.08. On their own k-mesh, these sums have 0.24 states per eV and atom at the Fermi level."]}, "run_times": {"this_property": ["r²SCAN single point with band energies (13 atoms, 256 k-points, bands at 51 k-points): 17 s on 4 vCPUs (AMD EPYC).", "r²SCAN single point with band energies, 9 runs (13 atoms, 256 k-points): from 7 s (bands at 120 k-points) to 18 s (bands at 883 k-points) on 16 vCPUs (AMD EPYC), summing to 1.9 min.", "BoltzTraP2, band interpolation and Boltzmann transport, 5 runs (13 atoms): from 8 s (5 bands, 120 irreducible k-points) to 24 s (6 bands, 1,765 irreducible k-points) on 4 vCPUs (AMD EPYC), summing to 64 s.", "Together these used 35 vCPU-minutes."]}}